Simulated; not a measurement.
{"formula": "CaPd", "space_group": "Cmcm", "property": "optical response and colour of a metal", "method": {"name": "r²SCAN", "program": "dft", "known_error": "In our tests on 21 metals, its reflectance near 633 nm missed the measured one by 4 percentage points in the median, but by 19 to 28 in copper, TiN and AuAl₂, and in an earlier test by 38 in VN."}, "notes": ["The spectrum is that of independent particles, without local fields or spin–orbit coupling. The free electrons' damping isn't calculated, but taken as 0.1 eV. The transitions between bands are smeared by 0.1 eV, and their lifetimes, which would smooth peaks and dips, are left out.", "A reflectance is a flat surface's at normal incidence, and the colour is that of its mirror reflection in daylight. They and ε are means over polarisations. The film is free-standing and has that mean ε, and the sunlight is AM1.5G. The sphere is far smaller than the wavelength, and a value for a range is a mean over photon energy.", "The lowest plasmon is taken as the first energy at which ε₁ rises through zero with an ε₂ under 2, or under 5 if that zero is sharp. The strongest peak of energy loss can lie far higher."], "values": {"unscreened_plasma_energy_of_free_electrons_eV": 3.08, "least_unscreened_plasma_energy_over_polarisations_eV": 2.6, "polarisation_of_plasmon_and_onset": "along c", "lowest_plasmon_eV": 6.87, "interband_onset_eV": null, "reflectance_percent": {"450 nm": 45, "550 nm": 50, "633 nm": 58, "650 nm": 60}, "permittivity_at_633_nm": {"ε1": -5.9, "ε2": 12}, "interband_ε2": {"0.5 eV": 33, "0.75 eV": 38, "1 eV": 35, "1.25 eV": 28, "1.5 eV": 24, "2 eV": 11, "3 eV": 7.2, "5 eV": 4.3}, "plasmonic_quality_−ε1/ε2_at_633_nm": 0.5, "colour_CIELAB": {"L*": 77, "a*": 4, "b*": 6, "C*": 8}, "sunlight_absorbed_by_an_opaque_piece_percent": 43, "daylight_through_a_10_nm_film_percent": 40, "width_of_hyperbolic_range_eV": 0.0, "absorption_of_a_small_sphere_in_water_um2_per_um3": {"400 to 700 nm": 27, "700 to 1350 nm": 5.2}, "mean_interband_ε2_from_800_to_2500_nm": 32}, "structure": {"cell": {"a": 3.928, "b": 10.751, "c": 4.393}, "sites": [["Ca", "4c", 0, 0.1398, 0.25], ["Pd", "4c", 0, 0.4229, 0.25]], "relaxed_in": "r²SCAN", "starting_structure": "a calculated one from the Alexandria database"}, "ground_state": {"method": "r²SCAN", "program": "dft", "energy_above_hull_meV_per_atom": 0, "magnetic_order": "none"}, "notes_on_the_results": {"notes": ["The free electrons' plasma energy is 3.08 eV (2.6 along a, 3.0 along b and 3.6 along c). The plasmon is given for light polarised along c, where the crystal conducts best. That polarisation's ε₁ first rises through zero at 0.63 eV, but with an ε₂ of 56 that is too damped to count as a plasmon. The lowest zero that is sharp, or has little loss, is the plasmon at 6.87 eV. By axis, the lowest plasmons are: none under 8 eV (a zero at 0.40 eV is too damped) along a, none under 8 eV (a zero at 0.58 eV is too damped) along b and 6.87 eV (a zero at 0.63 eV is too damped) along c.", "Up to 8 eV, the mean ε₂ of the transitions between bands has a local peak of 39 at 0.8 eV. For light polarised along c, the ε₂ of the transitions between bands is already over 1 at 0.3 eV, the lowest energy that is looked at, so no onset is given. A clear window, in which it stays under 1 just above the plasmon, is looked for only where the plasmon lies under 5 eV.", "At 633 nm, depending on the polarisation, it reflects 59% along a, 55% along b and 59% along c, a contrast of 5 points by the unrounded values.", "The absorption of a small sphere of it in water has no strong, clear peak between 0.5 and 5 eV, but rises to 93 μm² per μm³ by 5 eV. The sphere's plasmon needs ε₁ near −3.5 and a small ε₂.", "From 0.74 eV to 1.52 eV, ε₁ is negative for one polarisation and positive for another, and that is the widest of several such stretches. But to count as hyperbolic it has to be larger in size than ε₂ in both, and no such range is 0.05 eV wide. Within that stretch it comes nearest at 1.03 eV, where ε is 11 + 31i along a, 4.0 + 27i along b and −16 + 48i along c."]}, "run_times": {"this_property": ["r²SCAN single point with independent-particle optics (4 atoms, 672 k-points, 336-point k-mesh for the optics, 76 bands, k·p interpolation between the k-points): 39 s on 4 vCPUs (AMD EPYC)."]}}